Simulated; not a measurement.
{"formula": "K3Tl3MnO8", "space_group": "R-3m", "property": "band gap", "method": {"name": "HSE06, without phonons or spin–orbit coupling, but for the values that name the coupling", "program": "dft", "known_error": "In our tests on 44 magnetic insulators of 3d metals, HSE06 missed the measured gap, mostly an edge of absorption, by 0.7 eV on average, and was usually too wide."}, "notes": ["Whether the gap is direct is judged in the zone of the magnetic cell, which is twice as large as the crystal's primitive cell and folds its bands.", "That is with the moments along c, and is only an estimate, since a magnet's band edges may be other states in the two methods.", "The remaining notes are on the crystal's structure and ground state.", "r²SCAN can choose the wrong magnetic order, or give one to a crystal that really has none."], "values": {"band_gap_eV": 2.27, "gap_type": "indirect", "least_direct_gap_eV": 2.39, "band_gap_with_spin_orbit_eV": 2.26}, "structure": {"cell": {"a": 6.618, "c": 18.601}, "sites": [["K", "9d", 0.5, 0, 0.5], ["Tl", "9e", 0.5, 0, 0], ["Mn", "3a", 0, 0, 0], ["O", "6c", 0, 0, 0.2689], ["O", "18h", 0.1422, 0.8578, 0.0576]], "relaxed_in": "r²SCAN", "starting_structure": "a calculated one from the Alexandria database"}, "ground_state": {"method": "r²SCAN", "program": "dft", "energy_above_hull_meV_per_atom": 45, "band_gap_eV": 1.39, "band_gap_with_spin_orbit_eV": 1.39, "magnetic_order": "antiferromagnetic"}, "notes_on_the_results": {"notes": ["The gap with spin–orbit coupling is HSE06's, less the 0.01 eV that the coupling takes from the gap in r²SCAN on this structure."]}, "run_times": {"this_property": ["HSE06 single point with band energies (30 atoms, 24 k-points, bands at 3 k-points, spin-polarised): 2.3 min on 16 vCPUs (Intel Xeon)."]}}